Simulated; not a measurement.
{"formula": "K3Sc(PO4)2", "space_group": "P-3", "property": "effective masses", "method": {"name": "r²SCAN without spin–orbit coupling or phonons, as the bare bands' conductivity masses, averaged over each edge's carriers at 300 K", "program": "The DFT code and BoltzTraP2 26.3.1"}, "notes": ["A carrier's mass is the harmonic mean over directions.", "The distance to the next band is the least at one k-point, among the states within 0.1 eV of the edge.", "The remaining notes are on the crystal's structure and ground state.", "The gap in r²SCAN is typically 20 to 30% too narrow, by our tests."], "caution": "Some of these results are doubtful; see the notes after them.", "values": {"electron_mass_mₑ": 3.1, "electron_masses_by_direction_mₑ": {"in the ab plane": 2.2, "along c": 14}, "electron_density_of_states_mass_mₑ": 3.1, "effective_density_of_conduction_states_at_300_K_per_cm3": 1.3e+20, "conduction_bottom_at": "Γ", "distance_to_the_next_conduction_band_eV": 0.1, "hole_mass_mₑ": 7.2, "hole_masses_by_direction_mₑ": {"in the ab plane": 7.5, "along c": 6.6}, "hole_density_of_states_mass_mₑ": 18, "effective_density_of_valence_states_at_300_K_per_cm3": 1.9e+21, "valence_top_at": "A", "distance_to_the_next_valence_band_eV": 0.0}, "structure": {"cell": {"a": 9.456, "c": 7.57}, "sites": [["K", "1a", 0, 0, 0], ["K", "2d", "1/3", "2/3", 0.0074], ["K", "6g", 0.0018, 0.3345, 0.2561], ["Sc", "1b", 0, 0, 0.5], ["Sc", "2d", "1/3", "2/3", 0.5321], ["P", "6g", 0.0119, 0.672, 0.273], ["O", "6g", 0.0069, 0.1832, 0.6603], ["O", "6g", 0.0657, 0.6996, 0.082], ["O", "6g", 0.1444, 0.6624, 0.3861], ["O", "6g", 0.1535, 0.4878, 0.7017]], "relaxed_in": "r²SCAN", "starting_structure": "a measured one from the Crystallography Open Database"}, "ground_state": {"method": "r²SCAN", "program": "dft", "energy_above_hull_meV_per_atom": 0, "magnetic_order": "none"}, "notes_on_the_results": {"notes": ["Two bands meet at the valence top, to within 5 meV."], "on_the_method": {"known_error": "We have no test on bands as narrow as its electrons' and holes', whose masses depend strongly on the functional, and whose real carriers often hop as small polarons."}}, "run_times": {"this_property": ["r²SCAN single point with band energies, 5 runs (42 atoms, 18 k-points): from 12 s (bands at 20 k-points) to 2.1 min (bands at 320 k-points) on 16 vCPUs (AMD EPYC), summing to 7.0 min.", "BoltzTraP2, band interpolation and Boltzmann transport (42 atoms, 19 bands, 398 irreducible k-points): 6 s on 4 vCPUs (Intel Xeon).", "Together these used 1.9 vCPU-hours."]}}